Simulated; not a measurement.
{"formula": "Ag2OsBr6", "space_group": "R-3", "property": "Mössbauer parameters", "of": {"nucleus": "189Os"}, "method": {"name": "r²SCAN+rVV10", "program": "dft", "known_error": "These runs use the DFT code's usual PAW data, as the ground state did."}, "notes": ["The parameters are for atoms at rest. Velocities are for the γ ray of 36.2 keV. The coupling is eQVzz, for the ground level's tabulated quadrupole moment Q of +860 mb (Stone, IAEA, INDC(NDS)-0833, 2021).", "The hyperfine field rests on the calculated magnetic order, leaves out its orbital and dipolar parts, which can be as large, and isn't given as a value. It has hardly been tested at this nucleus, and may be several times off.", "The isomer shift is against a source of ¹⁸⁹Ir, from the density at the nucleus by a straight line that is fitted to the measured shifts of 5 sites. So few sites, none of them in an alloy, make the known error itself unsure, and three of them are complex ions, which we calculated in salts of our own choice. We haven't compared this nucleus's calculated couplings with measured ones.", "Spin–orbit coupling is left out, which can move the gradients at and beside Os. In our tests it moved some heavy elements' by next to nothing, and Bi's in Bi₂Se₃ by over half.", "The gradients are those of the magnetic state, whose order, uneven filling of the orbitals or slight distortion can give a site a gradient or an asymmetry that the structure's symmetry forbids.", "The gradient at Os depends on how its open d shell is filled, which spin–orbit coupling, left out here, can change. In our tests on four salts of Fe with nearly degenerate d orbitals, the splittings were mostly 1.6 to 3 times too large.", "The remaining notes are on the crystal's structure and ground state.", "Without a U, the gap in r²SCAN+rVV10 of a compound with moments on an open d shell can be several times too narrow.", "The magnetic orders were compared without spin–orbit coupling, which is strong on Os, and can change which is lowest.", "r²SCAN+rVV10 can choose the wrong magnetic order, or give one to a crystal that really has none."], "caution": "The crystal's structure or ground state is in some doubt; see the notes after the results.", "structure": {"cell": {"a": 6.862, "c": 17.364}, "sites": [["Ag", "6c", 0, 0, 0.3075], ["Os", "3a", 0, 0, 0], ["Br", "18f", 0.0307, 0.3104, 0.0829]], "relaxed_in": "r²SCAN+rVV10", "starting_structure": "a calculated one, made by putting other elements into a structure from the Materials Project or the Crystallography Open Database and relaxing it with the learned potential PET-OMat"}, "values": {"sites": {"Os": {"isomer_shift_mm_per_s": 1.07, "quadrupole_coupling_mm_per_s": 21.61, "Vzz_1e21_V_per_m2": 30.3, "asymmetry": 0.46, "Vzz_axis": "at 21° to its shortest bond (to Br)", "contact_hyperfine_field_T": null}}}, "ground_state": {"method": "r²SCAN+rVV10", "program": "dft", "energy_above_hull_meV_per_atom": 2, "magnetic_order": "antiferromagnetic"}, "notes_on_the_results": {"notes": ["At Os the calculation gives a contact hyperfine field of size 33.8 T.", "By Löwdin's projections in the DFT code, Os's d orbitals hold 6.57 electrons, and dxy + dx²−y² − (dxz + dyz)/2 − dz² is +0.50, with z along the axis of Vzz. These counts move charge from anions to cations, so they compare only between sites with like neighbours, and to about 0.03 electron. A positive imbalance makes Vzz more positive, but uneven p orbitals, which aren't counted, often outweigh it.", "The remaining notes are on the crystal's structure and ground state.", "The crystal's relaxation moved far from the starting structure.", "In its magnetic order, a distortion strains the crystal by up to 0.5% and shifts atoms by up to 0.04 Å, which is averaged out in the structure that is given."]}, "run_times": {"this_property": ["r²SCAN+rVV10 single point with electric field gradients (18 atoms, 216 k-points, spin-polarised): 6.2 min on 16 vCPUs (Intel Xeon).", "r²SCAN+rVV10 single point (18 atoms, 216 k-points, spin-polarised): 69 s on 16 vCPUs (AMD EPYC).", "Together these used 1.9 vCPU-hours."]}}